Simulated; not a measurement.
{"formula": "Sr3Sb2Te2S4", "space_group": "R-3m", "property": "spin–orbit splittings at the band edges", "method": {"name": "r²SCAN with spin–orbit coupling", "program": "dft", "known_error": "In our tests on 11 semiconductors with no atom heavier than tellurium, r²SCAN's split-off energies were typically 5% under the measured ones (in Carrier and Wei, arXiv:cond-mat/0403409), while its gaps are usually too narrow, and its spin splittings have had only one test against measurement (Sakano et al., arXiv:1205.3005)."}, "notes": ["The bands, and so the gap, were made self-consistent with spin–orbit coupling, with no atom moved.", "The crystal has an inversion, which with time reversal keeps every level twofold, so no band's spins are split.", "The remaining notes are on the crystal's structure and ground state.", "Without spin–orbit coupling, a narrow gap in r²SCAN+rVV10 of a compound of Sb, Te, Hg or Tl can be too wide as well as too narrow.", "With spin–orbit coupling a gap in r²SCAN+rVV10 is usually too narrow, so it needn't be nearer the real one than the gap without."], "structure": {"cell": {"a": 4.218, "c": 61.342}, "sites": [["Sr", "3a", 0, 0, 0], ["Sr", "6c", 0, 0, 0.2763], ["Sb", "6c", 0, 0, 0.4463], ["Te", "6c", 0, 0, 0.1925], ["S", "6c", 0, 0, 0.0849], ["S", "6c", 0, 0, 0.3618]], "relaxed_in": "r²SCAN+rVV10", "starting_structure": "a calculated one, made by putting other elements into a structure from the Materials Project or the Crystallography Open Database and relaxing it with the learned potential PET-OMat"}, "values": {"r²SCAN_gap_without_the_coupling_eV": 1.04, "r²SCAN_gap_with_the_coupling_eV": 0.83, "valence_top_at": "Γ", "conduction_bottom_at": "Γ", "valence_spin_splitting_meV": 0, "valence_spin_splitting_coefficient_α_eV_Å": 0, "conduction_spin_splitting_meV": 0, "conduction_spin_splitting_coefficient_α_eV_Å": 0}, "ground_state": {"method": "r²SCAN+rVV10", "program": "dft", "energy_above_hull_meV_per_atom": 35, "magnetic_order": "none"}, "notes_on_the_results": {"notes": ["Without the coupling, neither edge is a threefold level that lies clear of the other bands, so no split-off energy is given."]}, "run_times": {"this_property": ["r²SCAN single point, 2 runs (11 atoms): 7 s (49 k-points) and 13 s (169 k-points) on 4 vCPUs (AMD EPYC).", "r²SCAN single point with band energies, 2 runs (11 atoms, 49 k-points): 10 s (bands at 3 k-points) and 13 s (bands at 28 k-points) on 4 vCPUs (AMD EPYC).", "r²SCAN+SOC single point with band energies (11 atoms, 49 k-points, with a search for the band edges over many further k-points): 14 s on 16 vCPUs (AMD EPYC).", "Together these used 6.6 vCPU-minutes."]}}